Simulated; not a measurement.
{"formula": "C14H14B2CuN2O8S4", "space_group": "P-1", "property": "orbital make-up of the electronic states", "method": {"name": "r²SCAN+rVV10, with Löwdin's projections of the states", "program": "our DFT code", "known_error": "In our tests on 61 crystals, our DFT code and VASP agreed within 0.05 eV on a centre and 1 point on a share nine times in ten, but another choice of orbitals often changes a share by 10 to 60% of itself, and typically moves a centre by 0.1 eV, or by 0.3 for an early metal's d and 0.7 for a metal's p."}, "notes": ["Our DFT code projects the states on free atoms' orbitals, made orthogonal by Löwdin's method, and our own script averages over energy, so counts and shares are approximate.", "A shell's centre is the mean energy of the middle 80% of its filled states, over all its element's atoms, and its marks are the means around their 10% and 90% points. Its count includes its share of the bonds, so a formally empty shell has one too.", "Energies are from the valence-band top, and states are counted down to −12 eV. A shell may have gaps between its marks, so its centre is a mean and needn't be a level. Weight in a distant band can pull a mark far out, and the centre too.", "The shares of the highest filled and the lowest empty state are means over any states that are degenerate with them. Those within 0.3 eV can differ, since a flatter band nearby can outweigh that state.", "The rest of the states lies in shells that aren't named, such as most elements' outer s, or in no orbital, as between the atoms. Most metals' empty p shells aren't projected on, so their neighbours' counts and shares take in part of that weight.", "The remaining notes are on the crystal's structure and ground state.", "Without a U, the gap in r²SCAN+rVV10 of a compound with moments on an open d shell can be several times too narrow.", "r²SCAN+rVV10 can choose the wrong magnetic order, or give one to a crystal that really has none."], "caution": "Some of these results are doubtful; see the notes after them.", "values": {"filled_shells": {"N 2p": {"electrons_per_atom": 2.9, "centre_eV": -7.58, "lower_mark_eV": -11.1, "upper_mark_eV": -4.0}, "H 1s": {"electrons_per_atom": 0.5, "centre_eV": -7.79, "lower_mark_eV": -10.6, "upper_mark_eV": -4.9}, "Cu 3d": {"electrons_per_atom": 9.5, "centre_eV": -2.95, "lower_mark_eV": -4.3, "upper_mark_eV": -1.5}, "B 2p": {"electrons_per_atom": 1.3, "centre_eV": -6.26, "lower_mark_eV": -9.7, "upper_mark_eV": -4.5}, "C 2p": {"electrons_per_atom": 2.4, "centre_eV": -6.36, "lower_mark_eV": -10.0, "upper_mark_eV": -3.2}, "O 2p": {"electrons_per_atom": 4.7, "centre_eV": -5.4, "lower_mark_eV": -9.3, "upper_mark_eV": -2.5}, "S 3p": {"electrons_per_atom": 4.3, "centre_eV": -3.27, "lower_mark_eV": -7.3, "upper_mark_eV": -1.3}}, "shares_within_0.3_eV_of_the_valence_band_top_percent": {"S 3p": 65, "Cu 3d": 21, "O 2p": 8, "C 2p": 1, "H 1s": 1, "the rest": 4}, "shares_within_0.3_eV_of_the_conduction_band_bottom_percent": {"S 3p": 35, "C 2p": 24, "O 2p": 17, "Cu 3d": 17, "H 1s": 1, "N 2p": 1, "the rest": 5}, "shares_of_the_highest_filled_state_percent": {"S 3p": 64, "Cu 3d": 21, "O 2p": 9, "C 2p": 2, "H 1s": 1, "the rest": 4}, "shares_of_the_lowest_empty_state_percent": {"S 3p": 51, "Cu 3d": 35, "O 2p": 6, "C 2p": 3, "H 1s": 1, "the rest": 4}, "other_spins_edge_below_the_valence_band_top_eV": 0.91, "other_spins_edge_above_the_conduction_band_bottom_eV": 0.18, "top_and_bottom_have_opposite_spins": true}, "structure": {"cell": {"a": 3.738, "b": 9.873, "c": 13.408, "alpha": 100.13, "beta": 95.85, "gamma": 95.56}, "sites": [["N", "2i", 0.0398, 0.416, 0.7394], ["H", "2i", 0.1518, 0.6466, 0.1346], ["H", "2i", 0.1095, 0.8869, 0.6697], ["H", "2i", 0.1605, 0.5077, 0.786], ["H", "2i", 0.2284, 0.4741, 0.6121], ["H", "2i", 0.2738, 0.328, 0.362], ["H", "2i", 0.3712, 0.9295, 0.4226], ["H", "2i", 0.4324, 0.8775, 0.2375], ["Cu", "1a", 0, 0, 0], ["B", "2i", -0.0057, 0.2431, 0.4611], ["C", "2i", 0.068, 0.7322, 0.4229], ["C", "2i", 0.0779, 0.3921, 0.6397], ["C", "2i", 0.1386, 0.6768, 0.2157], ["C", "2i", 0.2539, 0.8302, 0.3774], ["C", "2i", 0.2903, 0.8026, 0.2738], ["C", "2i", 0.363, 0.2533, 0.1744], ["C", "2i", 0.5083, 0.2865, 0.0766], ["O", "2i", 0.1662, 0.8776, 0.5996], ["O", "2i", 0.2117, 0.3434, 0.4325], ["O", "2i", 0.2789, 0.6079, 0.9141], ["O", "2i", 0.4528, 0.3417, 0.2527], ["S", "2i", 0.0966, 0.1008, 0.1699], ["S", "2i", 0.3723, 0.1747, 0.9628]], "relaxed_in": "r²SCAN+rVV10", "starting_structure": "a measured one from the Crystallography Open Database"}, "ground_state": {"method": "r²SCAN+rVV10", "program": "our DFT code", "energy_above_hull_meV_per_atom": 224, "magnetic_order": "ferromagnetic", "kind_of_order_is_decided_in_this_method": false}, "notes_on_the_results": {"notes": ["What a shell has below the lowest energy that is counted, as in the 2s bands of N, O and F, is left out, so its count can be short. That limit may run through a band here, so the marks and centres of N 2p and H 1s may depend on it.", "The remaining notes are on the crystal's structure and ground state.", "Its volume ends 6% smaller than in the measured structure from which it began. The calculation leaves out thermal and zero-point expansion.", "The magnetic order is undecided, since the lowest states are too close to rank with confidence."]}, "run_times": {"this_property": ["Our DFT code, r²SCAN+rVV10 single point with density of states (45 atoms, 72 k-points, 450-point k-mesh for the density of states, spin-polarised): 4.0 min on 16 vCPUs (AMD EPYC)."]}}